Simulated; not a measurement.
{"material": "amorphous SiO₂/largely crystalline HfO₂ with an oxide layer of 75% Ge and 25% Al", "family": "dipole layers between amorphous silica and largely crystalline hafnia", "design": {"dopant": "Ge", "codopant": "Al", "share": 25}, "added_cations_1e14_per_cm2": {"Al": 1.81, "Ge": 5.44}, "method": "Learned potentials made this structure. NEP89 quenched the two films, and PET-MAD relaxed them, and then, with every mass set to 25 u, melted the middle of the stack at 5000 K, held it at 3200 K for 4.5 ps, cooled it to 1400 K in 9 ps and then to 100 K, and relaxed it. r²SCAN at 500 eV (PAW, Γ point, dipole correction) then relaxed it for up to 12 steps, towards 0.12 eV/Å. Atoms tagged 0 stayed where the potentials put them, and those tagged 2 moved as one body. The undoped stacks' and crystalline oxides' values were calculated beforehand in the DFT code, with the same PAW files. A threshold shift is the vacuum step of a blank, which is the same stack with a layer of HfO₂, less this stack's.", "check_against_measurements": "This method missed its check: for six elements, differences between mean shifts were 0.32 V off, where 0.25 was allowed and predicting no change gives 0.44. That supports a large change's direction, and not its size. The other quantities are unchecked. Measured with Al alone, in other stacks: +40 mV for each 10¹⁴/cm² (Suarez-Segovia et al., IEEE Electron Device Letters), and +0.12 V for 0.56 nm of its oxide (Zheng et al., IEEE Transactions on Electron Devices, 2022). No measured shift was compared for Ge.", "limits": "There is no silicon channel, gate metal or fixed charge, and the layer was put at the interface by hand. The potentials have no explicit long-range electrostatics. PET-MAD's energies favour large dipoles more than r²SCAN's do, so it probably exaggerates differences between layers. The slab's free faces can set its gap. The melt's height is fixed by an assumed volume for each oxide, which the added thickness mostly repeats.", "note": "This is one small glass. Its step scatters from glass to glass by 0.6 to 1.2 V, depending on the layer, so only the mean of many is a prediction. A state's shares are as the DFT code divides it among the atoms, and another division would give other shares.", "zero_of_the_shifts": "The blank only adds HfO₂ to HfO₂, which should shift nothing, yet its vacuum step lies 0.26 ± 0.05 V from that of the stack with no layer, for an unknown cause. So the zero of these shifts is unsure by about that much, and those from the blank were mostly more negative than the measured ones.", "threshold_shift_of_all_cells_V": {"mean": 0.017, "standard_error": 0.077, "cells": 126, "mean_from_the_stack_with_no_layer": 0.277}, "r2SCAN": {"vacuum_step_hafnia_less_silica_eV": -1.299, "slab_gap_eV": 3.76, "highest_filled_state_shares": {"O": 0.94, "Si": 0.0, "Hf": 0.04, "Ge": 0.01, "Al": 0.0}, "lowest_empty_state_shares": {"O": 0.6, "Si": 0.01, "Hf": 0.09, "Ge": 0.28, "Al": 0.01}, "threshold_shift_V": -0.391, "largest_force_left_eV_per_angstrom": 0.089, "dopants": {"Al": {"effective_coordination_number": 3.8, "oxygen_bond_angstrom": 1.751, "share_of_its_oxygens_on_Si": 0.75, "share_of_its_oxygens_on_Hf": 0.25}, "Ge": {"effective_coordination_number": 4.09, "oxygen_bond_angstrom": 1.782, "share_of_its_oxygens_on_Si": 0.1, "share_of_its_oxygens_on_Hf": 0.67}}, "Si_O_Si_bridges": 44, "oxygens_on_one_Si": 8, "O_O_bonds": 0}, "structure_from_the_learned_potentials": {"cell_angstrom": [10.5, 10.5, 29.0], "elements": "O O O O O O O O O Si O O Si Si O Si Si Si O O O O O O O Si O O O O O Si O O O O O O O O O O Si Si Si O Si O O O Si O O O Si Si O O Si Si Si O Si O Si Si O O Si O Si Si O Hf O O O O O O O Hf Hf O O O Hf Hf O Hf O O O Hf Hf O Hf O O O Hf O O O O O O Hf O O O O Hf O O Hf O Hf Hf O O O O Hf O Hf O O O O O Hf O Hf Hf O Hf Hf O Hf O Hf O O O Ge O O O Ge O Al Al O O O O Ge O O O Ge Ge O O O Ge", "tags": "10010001001010111010110111011000110111100011001000000010111011111011000022212112122111212112221111111212121121222111112212211211122222122122212211111111111111111111111", "positions_angstrom": [[2.846, 1.478, 10.858], [7.977, 2.748, 6.914], [0.426, 9.484, 7.496], [9.598, 6.763, 14.886], [2.584, 2.646, 5.786], [4.185, 0.449, 6.248], [9.515, 9.741, 5.31], [1.549, 5.852, 9.843], [2.039, 4.202, 7.813], [7.746, 1.691, 8.109], [10.002, 9.889, 12.393], [6.371, 1.012, 7.653], [2.28, 0.658, 9.533], [0.568, 9.525, 5.87], [9.101, 4.207, 15.341], [5.237, 4.842, 9.595], [1.456, 6.725, 11.195], [9.56, 9.828, 8.284], [5.386, 0.715, 10.152], [1.297, 8.131, 5.372], [8.517, 5.96, 10.282], [3.197, 9.832, 9.546], [8.597, 4.931, 5.672], [8.51, 7.698, 12.277], [7.419, 2.22, 9.617], [5.242, 3.229, 13.117], [0.085, 3.268, 6.284], [8.521, 5.201, 12.939], [5.406, 5.819, 10.88], [8.351, 9.051, 7.528], [9.152, 0.88, 8.114], [5.559, 10.349, 6.906], [4.754, 4.959, 13.102], [0.157, 6.149, 11.938], [2.138, 6.81, 7.548], [0.802, 0.289, 10.092], [1.204, 8.324, 11.024], [6.212, 2.694, 11.931], [2.912, 6.461, 11.87], [9.245, 4.48, 8.256], [2.243, 1.184, 7.939], [7.773, 6.522, 7.624], [9.025, 6.268, 11.806], [5.36, 9.097, 12.307], [9.147, 3.828, 6.748], [1.614, 5.299, 5.49], [4.489, 6.289, 12.116], [8.038, 7.598, 5.287], [1.598, 0.23, 5.537], [6.657, 4.666, 8.883], [1.607, 3.85, 6.294], [4.051, 5.562, 8.806], [10.165, 6.702, 6.652], [6.602, 9.758, 5.766], [5.979, 2.196, 10.383], [1.216, 6.734, 6.213], [2.15, 3.213, 17.731], [6.734, 9.707, 12.825], [4.807, 9.776, 9.63], [2.69, 1.112, 6.369], [8.578, 5.532, 14.543], [5.042, 7.584, 12.92], [0.13, 9.535, 10.898], [5.34, 8.719, 10.709], [3.202, 1.006, 12.405], [8.066, 5.465, 8.804], [4.864, 3.284, 9.876], [9.471, 9.212, 9.799], [8.619, 6.443, 6.251], [5.19, 9.317, 8.137], [2.451, 5.576, 8.561], [8.099, 9.102, 5.917], [5.548, 3.901, 21.896], [4.078, 7.402, 23.283], [2.783, 2.155, 23.658], [4.249, 2.214, 19.646], [5.225, 9.151, 23.709], [7.146, 7.226, 18.157], [7.02, 0.535, 18.17], [8.078, 3.903, 21.706], [7.129, 5.989, 15.042], [6.665, 5.651, 22.187], [1.414, 2.154, 22.183], [9.462, 1.998, 19.426], [10.069, 4.022, 18.091], [4.555, 0.219, 18.141], [1.415, 9.153, 22.181], [8.319, 3.814, 19.568], [10.476, 2.151, 23.71], [3.126, 0.318, 19.58], [9.562, 9.119, 19.755], [2.784, 9.156, 23.656], [2.782, 5.657, 23.657], [4.078, 0.401, 23.286], [0.258, 0.286, 14.304], [9.668, 1.813, 13.686], [3.078, 3.877, 19.586], [1.252, 5.901, 16.645], [1.899, 0.647, 13.302], [3.924, 2.313, 13.072], [5.797, 9.097, 18.264], [2.828, 7.403, 21.699], [9.345, 10.334, 17.568], [5.223, 5.651, 23.709], [1.649, 2.264, 20.012], [8.033, 5.654, 23.662], [4.222, 5.624, 19.903], [5.712, 2.048, 18.23], [0.298, 3.904, 21.897], [6.967, 5.583, 20.106], [0.299, 7.404, 21.896], [10.477, 9.153, 23.709], [9.329, 7.403, 23.289], [0.139, 1.733, 16.026], [10.022, 7.195, 18.052], [5.749, 5.711, 18.494], [4.328, 4.26, 17.837], [0.565, 9.099, 18.244], [4.077, 3.901, 23.287], [8.078, 0.403, 21.704], [6.991, 9.127, 19.99], [8.035, 2.155, 23.663], [8.08, 7.402, 21.704], [0.505, 2.08, 18.105], [1.649, 5.572, 19.629], [6.666, 2.153, 22.189], [6.993, 2.176, 20.088], [4.44, 6.009, 15.74], [2.111, 7.925, 17.952], [2.828, 0.403, 21.7], [5.55, 0.403, 21.896], [9.331, 0.402, 23.287], [0.3, 0.403, 21.892], [1.414, 5.655, 22.183], [3.175, 7.498, 19.546], [5.225, 2.152, 23.713], [6.666, 9.153, 22.186], [8.358, 0.296, 19.614], [5.552, 7.402, 21.895], [9.328, 3.902, 23.29], [8.034, 9.155, 23.661], [8.439, 7.376, 19.618], [2.826, 3.903, 21.702], [10.476, 5.653, 23.711], [2.749, 4.032, 15.178], [0.241, 5.618, 18.506], [6.702, 9.304, 16.417], [6.911, 3.89, 18.118], [9.468, 5.593, 19.873], [3.493, 3.271, 16.563], [0.626, 9.022, 15.895], [8.372, 9.214, 13.072], [5.644, 5.225, 14.744], [1.613, 0.385, 18.124], [4.672, 7.409, 18.113], [4.255, 9.132, 19.954], [5.957, 3.495, 14.516], [0.581, 7.304, 15.592], [4.157, 10.186, 12.519], [7.843, 1.63, 15.95], [8.862, 9.843, 14.703], [9.174, 2.499, 15.203], [2.737, 5.771, 15.521], [4.666, 2.073, 16.442], [1.69, 9.183, 20.072], [1.956, 6.937, 14.486], [8.046, 10.37, 16.289]]}, "structure_after_r2SCAN": {"cell_angstrom": [10.5, 10.5, 29.0], "elements": "O O O O O O O O O Si O O Si Si O Si Si Si O O O O O O O Si O O O O O Si O O O O O O O O O O Si Si Si O Si O O O Si O O O Si Si O O Si Si Si O Si O Si Si O O Si O Si Si O Hf O O O O O O O Hf Hf O O O Hf Hf O Hf O O O Hf Hf O Hf O O O Hf O O O O O O Hf O O O O Hf O O Hf O Hf Hf O O O O Hf O Hf O O O O O Hf O Hf Hf O Hf Hf O Hf O Hf O O O Ge O O O Ge O Al Al O O O O Ge O O O Ge Ge O O O Ge", "tags": "10010001001010111010110111011000110111100011001000000010111011111011000022212112122111212112221111111212121121222111112212211211122222122122212211111111111111111111111", "positions_angstrom": [[2.797, 1.403, 10.846], [7.977, 2.748, 6.914], [0.426, 9.484, 7.496], [9.514, 6.508, 14.807], [2.584, 2.646, 5.786], [4.185, 0.449, 6.248], [9.515, 9.741, 5.31], [1.521, 5.804, 9.829], [2.039, 4.202, 7.813], [7.746, 1.691, 8.109], [9.926, 9.748, 12.335], [6.371, 1.012, 7.653], [2.249, 0.603, 9.51], [0.568, 9.525, 5.87], [8.962, 3.953, 15.228], [5.226, 4.798, 9.576], [1.413, 6.639, 11.2], [9.56, 9.828, 8.284], [5.363, 0.649, 10.156], [1.297, 8.131, 5.372], [8.522, 5.935, 10.267], [3.164, 9.778, 9.513], [8.597, 4.931, 5.672], [8.428, 7.561, 12.285], [7.402, 2.187, 9.623], [5.149, 3.081, 13.1], [0.085, 3.268, 6.284], [8.442, 5.033, 12.853], [5.376, 5.714, 10.902], [8.351, 9.051, 7.528], [9.152, 0.88, 8.114], [5.559, 10.349, 6.906], [4.67, 4.806, 13.076], [0.117, 6.06, 11.944], [2.138, 6.81, 7.548], [0.773, 0.201, 10.058], [1.176, 8.239, 11.015], [6.137, 2.601, 11.914], [2.862, 6.351, 11.873], [9.245, 4.48, 8.256], [2.243, 1.184, 7.939], [7.773, 6.522, 7.624], [8.985, 6.159, 11.807], [5.28, 8.973, 12.28], [9.147, 3.828, 6.748], [1.614, 5.299, 5.49], [4.433, 6.164, 12.12], [8.038, 7.598, 5.287], [1.598, 0.23, 5.537], [6.657, 4.666, 8.883], [1.607, 3.85, 6.294], [4.051, 5.562, 8.806], [10.165, 6.702, 6.652], [6.602, 9.758, 5.766], [5.948, 2.136, 10.358], [1.216, 6.734, 6.213], [2.008, 2.862, 17.533], [6.654, 9.603, 12.762], [4.773, 9.722, 9.627], [2.69, 1.112, 6.369], [8.474, 5.308, 14.467], [4.98, 7.468, 12.909], [0.1, 9.444, 10.862], [5.265, 8.619, 10.677], [3.119, 0.869, 12.38], [8.066, 5.465, 8.804], [4.858, 3.23, 9.81], [9.442, 9.146, 9.766], [8.619, 6.443, 6.251], [5.19, 9.317, 8.137], [2.451, 5.576, 8.561], [8.099, 9.102, 5.917], [5.412, 3.522, 21.68], [3.942, 7.022, 23.068], [2.646, 1.775, 23.443], [4.115, 1.851, 19.423], [5.088, 8.772, 23.493], [7.004, 6.855, 17.952], [6.91, 0.185, 17.92], [7.941, 3.524, 21.49], [7.037, 5.792, 14.972], [6.528, 5.272, 21.971], [1.277, 1.775, 21.968], [9.327, 1.643, 19.289], [9.925, 3.65, 17.922], [4.448, -0.146, 17.947], [1.279, 8.774, 21.965], [8.188, 3.457, 19.365], [10.34, 1.772, 23.494], [3.014, -0.048, 19.372], [9.422, 8.759, 19.573], [2.647, 8.777, 23.44], [2.645, 5.278, 23.442], [3.942, 0.022, 23.07], [0.165, 0.074, 14.236], [9.55, 1.587, 13.562], [2.953, 3.512, 19.379], [1.084, 5.506, 16.517], [1.809, 0.489, 13.248], [3.849, 2.154, 13.063], [5.66, 8.708, 18.037], [2.692, 7.024, 21.483], [9.232, 10.041, 17.426], [5.086, 5.271, 23.493], [1.519, 1.898, 19.812], [7.896, 5.275, 23.447], [4.091, 5.244, 19.699], [5.574, 1.689, 18.0], [0.162, 3.525, 21.681], [6.837, 5.213, 19.893], [0.163, 7.024, 21.68], [10.34, 8.774, 23.493], [9.192, 7.024, 23.073], [-0.02, 1.468, 15.896], [9.881, 6.853, 17.84], [5.61, 5.339, 18.296], [4.212, 3.866, 17.626], [0.428, 8.772, 18.07], [3.94, 3.521, 23.071], [7.942, 0.024, 21.488], [6.85, 8.775, 19.762], [7.898, 1.776, 23.448], [7.943, 7.023, 21.489], [0.37, 1.725, 17.975], [1.513, 5.202, 19.414], [6.529, 1.774, 21.973], [6.844, 1.786, 19.861], [4.301, 5.738, 15.69], [1.95, 7.548, 17.74], [2.691, 0.024, 21.484], [5.414, 0.024, 21.681], [9.194, 0.022, 23.072], [0.163, 0.024, 21.677], [1.277, 5.275, 21.967], [3.032, 7.125, 19.338], [5.088, 1.773, 23.498], [6.53, 8.773, 21.97], [8.213, -0.056, 19.413], [5.416, 7.023, 21.68], [9.192, 3.523, 23.074], [7.897, 8.776, 23.446], [8.306, 7.019, 19.407], [2.689, 3.524, 21.486], [10.339, 5.274, 23.495], [2.642, 3.743, 15.001], [0.108, 5.261, 18.285], [6.59, 8.964, 16.206], [6.784, 3.528, 17.913], [9.337, 5.247, 19.662], [3.345, 2.898, 16.359], [0.516, 8.75, 15.778], [8.283, 9.096, 13.0], [5.55, 5.042, 14.711], [1.497, 0.036, 17.937], [4.526, 7.043, 17.934], [4.116, 8.759, 19.742], [5.851, 3.319, 14.51], [0.482, 7.02, 15.541], [4.064, 10.044, 12.478], [7.688, 1.375, 15.819], [8.774, 9.639, 14.624], [9.015, 2.247, 15.071], [2.609, 5.454, 15.44], [4.481, 1.665, 16.223], [1.564, 8.81, 19.862], [1.861, 6.668, 14.447], [7.89, 10.108, 16.175]]}, "run_times": ["melt and quench of 2 cells with the learned potential PET-MAD, 64 runs (167 atoms): 1,915 to 5,042 s each on 4 vCPUs (AMD EPYC, Intel Xeon).", "r²SCAN relaxation, 128 runs (167 atoms): 102 to 1,306 s each on 16 vCPUs (AMD EPYC, Intel Xeon).", "HSE06 single point, 4 runs (167 atoms): 376 to 426 s each on 16 vCPUs (AMD EPYC)."]}